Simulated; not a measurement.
{"formula": "FeGa4", "space_group": "Im-3m", "property": "magnetic ground state among collinear orders", "method": {"name": "r²SCAN", "program": "dft", "known_error": "On metals of V to Ni other than oxides and halides in our tests, it told rightly whether a magnet has a net moment or is an antiferromagnet in 82 of 96, made strong magnets' net moments 14% too large on average, and gave moments to 13 of 22 that have no magnetic order. Its competing phases and elements may have used one too. Put on one zero, their energies agreed within 0.13 meV per atom in nine of ten, but about one magnetic run in fifty ended in another state."}, "notes": ["The moments are spins alone, and a site's is that within a sphere whose radius is about 0.4 of its atom's shortest bond.", "The polarisation is averaged over about 0.1 eV.", "Moments that are too large can reverse the polarisation's sign, as they do in iron.", "r²SCAN puts the magnetic metals Cr, Fe and Co too low in energy beside many of their compounds, so one that has been made can seem unstable, most of all where that element is among its competing phases.", "In our tests r²SCAN made most magnetic metals' net moments too large, a few by over half. A weak moment can be several times too large, and even a large one may not be real."], "caution": "Some of these results are doubtful; see the notes after them.", "values": {"magnetic_order": "ferromagnetic", "kind_of_order_is_decided_in_this_method": true, "net_moment_μB_per_formula_unit": 1.85, "magnetisation_T": 0.25, "site_moments_μB": {"Fe": 1.91}, "spin_polarisation_at_fermi_level_percent": 66, "list_of_orders": [{"order": "parallel spins", "energy_meV_per_magnetic_atom": 0}, {"order": "spins opposed in 1/4 of the Fe–Fe pairs at 4.80 Å and 1/3 at 5.54 Å", "energy_meV_per_magnetic_atom": 141}, {"order": "spins opposed in half of the Fe–Fe pairs at 4.80 Å and 2/3 at 5.54 Å (1.5 μB on Fe)", "energy_meV_per_magnetic_atom": 221}, {"order": "spins opposed in all of the Fe–Fe pairs at 4.80 Å and none at 5.54 Å", "energy_meV_per_magnetic_atom": 241}]}, "structure": {"cell": {"a": 5.543}, "sites": [["Fe", "2a", 0, 0, 0], ["Ga", "8c", 0.25, 0.25, 0.25]], "relaxed_in": "r²SCAN", "starting_structure": "a calculated one from the Alexandria database"}, "ground_state": {"method": "r²SCAN", "program": "dft", "energy_above_hull_meV_per_atom": 5}, "notes_on_the_results": {"notes": ["By their coarse meshes of k-points, the list's energies can be several meV off.", "This is the lowest state found from nine collinear starts. The list's distances and energies, per Fe, are from rougher runs with fewer k-points, on the structure relaxed from parallel spins. With the two compared states relaxed and with the full k-points, the best other state of short period lies 216 meV per Fe higher. An order that turns over less often, as with two layers up and two down, lies closer to parallel spins, at +125 meV per Fe with the full k-points, but isn't counted as the best other state. The list leaves out further states, from +266 up."]}}